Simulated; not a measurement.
{"formula": "Ti", "space_group": "P6_3/mmc", "property": "the elastic constants, and the bulk, shear and Young's moduli", "method": {"name": "small strains, starting from the crystal as relaxed in revPBE+D3", "program": "our DFT code", "run_in": "revPBE+D3", "as_run": ["Our DFT code strained the relaxed crystal, in revPBE+D3."], "in_general": "The cell is strained slightly along each independent direction, its atoms are relaxed, and the elastic constants are read from the stresses, in the ground state's own method and magnetic order. The moduli are Hill's means for a dense polycrystal at 0 K. They say how a perfect crystal gives at first, and nothing of when it yields or breaks. Our DFT code, VASP or ABINIT gives the forces and stresses, and our own scripts fit the constants to them. Outside our DFT code they also relax the atoms, and they correct VASP's stress for its cutoff."}, "notes": ["Our DFT code strained the relaxed crystal, in revPBE+D3."], "values": {"bulk_modulus_in_GPa": 124, "shear_modulus_in_GPa": 52, "Young's_modulus_in_GPa": 137}, "structure": {"cell": {"a": 2.861, "c": 4.535}, "sites": [["Ti", "2c", "1/3", "2/3", 0.25]], "relaxed_in": "revPBE+D3", "starting_structure": "a measured one from the Crystallography Open Database"}, "notes_on_the_results": {"notes": ["Elastic constants in GPa (atoms relaxed under strains of about 2%, x along a and y in the plane of a and b): C₁₁ = 196, C₁₂ = 90.3, C₁₃ = 82.7, C₃₃ = 214, C₄₄ = 45.9.", "A polycrystal, by Hill's mean: bulk modulus 124 GPa, shear modulus 52.0 GPa, Young's modulus 137 GPa, Poisson's ratio 0.32."]}, "run_times": {"this_calculation": ["Our DFT code, revPBE+D3 relaxation in a fixed cell for the elastic constants, 2 runs (2 atoms, 14,112 k-points, 1 step): 4 s each on 4 vCPUs (AMD EPYC).", "Our DFT code, revPBE+D3 relaxation in a fixed cell for the elastic constants, 2 runs (2 atoms, 14,112 k-points, 3 steps): 16 to 33 s each on 16 vCPUs.", "Together these used 14 vCPU-minutes."]}}